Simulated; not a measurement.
{"formula": "RbAu2PS4", "space_group": "I222", "property": "relaxed structure and formation energy", "method": {"name": "r²SCAN+rVV10", "program": "our DFT code"}, "notes": ["A learned potential took the relaxation's first steps, and DFT finished it. No distortion of lower symmetry was looked for, except any that an order of spins or orbitals brings, so the crystal may be unstable against one.", "The values with spin–orbit coupling rest on a further run, with no atom moved. All the others leave it out. In our tests on six compounds, our DFT code and VASP differed by 0.01 eV per atom on average in the coupling's effect on the formation energy.", "The hull is built from a list of measured and predicted phases of these elements, in the same method. Most of those were relaxed by a learned potential and then loosely by DFT, which in a few left the potential's cell as it was.", "In our tests the cohesive energies of 22 transition metals missed by 0.4 eV per atom on average, and a compound carries its elements' errors in proportion.", "The formation energy is relative to bcc Rb, fcc Au, black P (measured enthalpies usually start from red P or else from white P, which lies higher) and orthorhombic S₈.", "Our list of phases has no other structure of this formula, so none was compared.", "The gap in r²SCAN+rVV10 is typically 20 to 30% too narrow, by our tests."], "structure": {"cell": {"a": 6.099, "b": 7.841, "c": 8.41}, "sites": [["Rb", "2a", 0, 0, 0], ["Au", "4j", 0, 0.5, 0.174], ["P", "2c", 0, 0, 0.5], ["S", "8k", 0.1832, 0.1613, 0.3565]], "relaxed_in": "r²SCAN+rVV10", "before_relaxation": {"source": "a calculated one from the Alexandria database", "space_group": "I222", "cell": {"a": 6.157, "b": 8.206, "c": 8.771}, "sites": [["Rb", "2a", 0, 0, 0], ["Au", "4j", 0, 0.5, 0.168], ["P", "2c", 0, 0, 0.5], ["S", "8k", 0.1821, 0.1541, 0.3599]]}}, "values": {"formation_energy_eV_per_atom": -0.509, "energy_above_hull_meV_per_atom": 44, "cohesive_energy_eV_per_atom": 3.55, "band_gap_eV": 1.72, "gap_is_direct": false, "least_direct_gap_eV": 1.81, "density_g_per_cm3": 5.27, "volume_Å3_per_atom": 25.13, "magnetic_order": "none", "formation_energy_with_spin_orbit_eV_per_atom": -0.497, "band_gap_with_spin_orbit_eV": 1.62, "least_direct_gap_with_spin_orbit_eV": 1.68, "dimensions_of_bonding": 3, "is_polar": false, "nearest_neighbours_Å": {"P–S": 2.07, "Au–S": 2.32, "Rb–S": 3.44}, "neighbours": {"Rb": "8 S (4 at 3.44 and 4 at 3.50 Å)", "Au": "4 S (2 at 2.32 and 2 at 3.26 Å, the nearest two 167° apart) and 1 Au at 2.93 Å [AuS₄, with angles of 84, 102, 124 and 167°; 2 more S at 3.53 Å]", "P": "4 S at 2.07 Å", "S": "1 P at 2.07 Å, 2 Au at 2.32 and 3.26 Å and 2 Rb at 3.44 and 3.50 Å"}, "shortest_distances_of_other_pairs_Å": {"Au–P": 3.38}, "lowest_mixture_of_other_formulas": [{"formula": "Rb2Au2P2S6", "space_group": "C2/m", "share_of_atoms": 0.75, "formation_energy_eV_per_atom": -0.707, "structure_is_from": "OQMD"}, {"formula": "AuS", "space_group": "C2/m", "share_of_atoms": 0.25, "formation_energy_eV_per_atom": -0.089, "structure_is_from": "our own calculations"}], "energy_above_that_mixture_meV_per_atom": 44}, "notes_on_the_results": {"notes": ["Through its 4 S, Au shares corners with 4 Au (Au–S–Au 132°) and 4 P. Through its 4 S, P shares corners with 8 Au. That count leaves out Rb.", "No moments survive from a start with parallel spins.", "The band gap is indirect, from the zone-boundary point k = (0, 0, 1) to a point near k = (0.22, 0, 1). At their nearest, the two edges' k-points lie 0.23 Å⁻¹ apart. The least direct gap lies at a point near k = (0.17, 0, 1). Here k is in the reciprocal axes of the conventional cell."], "on_the_method": {"known_error": "On compounds with a large volume per atom in our tests, it missed measured formation enthalpies by 0.06 eV per atom and volumes by 1.7% on average. Its competing phases and elements may have used any of our builds. Put on one zero, their energies agreed within 0.13 meV per atom in nine of ten, but about one magnetic run in fifty ended in another state."}}, "run_times": {"relaxation_and_ground_state": ["The learned potential PET-MAD, first guess at the structure, which DFT may not use (8 atoms): 11 s on 4 vCPUs (AMD EPYC).", "Our DFT code, r²SCAN+rVV10 single point, 3 runs (8 atoms): from 9 s (32 k-points) to 20 s (192 k-points) on 4 vCPUs (Intel Xeon), summing to 47 s.", "Our DFT code, r²SCAN+rVV10 relaxation (8 atoms, 45 k-points, 6 steps): 26 s on 4 vCPUs (Intel Xeon).", "Our DFT code, r²SCAN+rVV10 single point with band energies, 2 runs (8 atoms, 45 k-points): 14 s (bands at 17 k-points) and 21 s (bands at 70 k-points) on 4 vCPUs (Intel Xeon).", "Our DFT code, r²SCAN+rVV10+SOC single point with band energies (8 atoms, 32 k-points, bands at 10 k-points): 8 s on 16 vCPUs (Intel Xeon).", "Together these used 10 vCPU-minutes."]}}